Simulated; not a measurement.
{"formula": "ZrSeS", "space_group": "P3m1", "property": "spin–orbit splittings at the band edges", "method": {"name": "r²SCAN with spin–orbit coupling", "program": "dft", "known_error": "In our tests on 11 semiconductors with no atom heavier than tellurium, r²SCAN's split-off energies were typically 5% under the measured ones (in Carrier and Wei, arXiv:cond-mat/0403409), while its gaps are usually too narrow, and its spin splittings have had only one test against measurement (Sakano et al., arXiv:1205.3005)."}, "notes": ["The bands, and so the gap, were made self-consistent with spin–orbit coupling, with no atom moved."], "caution": "The crystal's structure or ground state is in some doubt; see the notes after the results.", "structure": {"cell": {"a": 3.731, "c": 6.029}, "sites": [["Zr", "1a", 0, 0, 0], ["Se", "1b", "1/3", "2/3", 0.2686], ["S", "1c", "2/3", "1/3", 0.7697]], "relaxed_in": "r²SCAN+rVV10", "starting_structure": "a calculated one from the Materials Project"}, "values": {"r²SCAN_gap_without_the_coupling_eV": 0.93, "r²SCAN_gap_with_the_coupling_eV": 0.81, "valence_top_at": "Γ", "conduction_bottom_at": "L", "valence_split_off_energy_eV": 0.33, "valence_spin_splitting_meV": 0, "valence_spin_splitting_coefficient_α_eV_Å": "under 0.05", "conduction_spin_splitting_meV": 0, "conduction_spin_splitting_coefficient_α_eV_Å": "under 0.05"}, "measured": ["Measured on ZrSSe (P-3m1): band gap 1.46 eV (single crystal, n-type, approximate).", "Measured on ZrSSe (alloy, P-3m1): band gap 1.32 eV (optical absorption)."], "ground_state": {"method": "r²SCAN+rVV10", "program": "dft", "energy_above_hull_meV_per_atom": 0, "magnetic_order": "none"}, "notes_on_the_results": {"notes": ["Without the coupling, the valence edge at Γ has three levels within 53 meV. With it, the second pair of levels there lies 46 meV lower than the first, and the third 353 meV lower. That fits one threefold level which the crystal field has split, with a split-off energy of 326 meV, though the levels' orbitals weren't examined.", "Without the coupling, the conduction edge isn't a threefold level that lies clear of the other bands, so it gets no split-off energy.", "Spins at the valence edge: the band's two branches lie within 1 meV of each other. Near Γ they have no splitting that is linear in k, or one with a coefficient under 0.05 eV Å.", "Spins at the conduction edge: the band's two branches lie within 1 meV of each other. Near L they have no splitting that is linear in k, or one with a coefficient under 0.05 eV Å.", "The remaining notes are on the crystal's structure and ground state.", "At its size, the gap in r²SCAN+rVV10 is typically 20 to 40% too narrow, by our tests, and can be under half the real one."]}, "run_times": {"this_property": ["r²SCAN single point, 2 runs (3 atoms): 6 s (144 k-points) and 7 s (600 k-points) on 4 vCPUs (AMD EPYC).", "r²SCAN single point with band energies, 3 runs (3 atoms, 375 k-points): from 5 s (bands at 26 k-points) to 8 s (bands at 207 k-points) on 4 vCPUs (AMD EPYC), summing to 18 s.", "r²SCAN+SOC single point with band energies (3 atoms, 243 k-points, with a search for the band edges over many further k-points): 11 s on 4 vCPUs (AMD EPYC).", "Together these used 2.8 vCPU-minutes."]}}